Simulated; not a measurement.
{"formula": "HgGa4Sb4Te", "space_group": "R3m", "property": "a calculation that gave no result", "of": {"calculation": "an absorption spectrum with spin–orbit coupling", "settings": {"gap": "HSE06", "wavelength": 589, "thickness": 500}}, "method": {"name": "an absorption spectrum with spin–orbit coupling, for the crystal as relaxed in r²SCAN+rVV10", "program": "dft"}, "notes": ["The remaining notes are on the crystal's structure and ground state.", "The ground state's two gaps alone don't show whether spin–orbit coupling has inverted the bands.", "Without spin–orbit coupling, a narrow gap in r²SCAN+rVV10 of a compound of Sb, Te, Hg or Tl can be too wide as well as too narrow.", "With spin–orbit coupling a gap in r²SCAN+rVV10 is usually too narrow, unless the bands are inverted, so it needn't be nearer the real one than the gap without."], "structure": {"cell": {"a": 4.352, "c": 54.059}, "sites": [["Hg", "3a", 0, 0, 0], ["Ga", "3a", 0, 0, 0.196], ["Ga", "3a", 0, 0, 0.3993], ["Ga", "3a", 0, 0, 0.594], ["Ga", "3a", 0, 0, 0.7976], ["Sb", "3a", 0, 0, 0.0502], ["Sb", "3a", 0, 0, 0.245], ["Sb", "3a", 0, 0, 0.4483], ["Sb", "3a", 0, 0, 0.8466], ["Te", "3a", 0, 0, 0.6425]], "relaxed_in": "r²SCAN+rVV10", "starting_structure": "a calculated one, made by putting other elements into a structure from the Materials Project or the Crystallography Open Database and relaxing it with the learned potential PET-OMat"}, "ground_state": {"method": "r²SCAN+rVV10", "program": "dft", "energy_above_hull_meV_per_atom": 15, "magnetic_order": "none"}, "notes_on_the_results": {"notes": ["With spin–orbit coupling r²SCAN's bands have no gap, against 0.22 eV without it, and a metal's spectrum with the coupling hasn't been set up here."]}, "run_times": {"this_calculation": ["r²SCAN single point, 2 runs (10 atoms): 8 s (49 k-points) and 14 s (169 k-points) on 4 vCPUs (AMD EPYC).", "r²SCAN single point with band energies, 3 runs (10 atoms, 100 k-points): from 12 s (bands at 3 k-points) to 18 s (bands at 55 k-points) on 4 vCPUs (AMD EPYC), summing to 47 s.", "r²SCAN+SOC single point with band energies (10 atoms, 64 k-points, with a search for the band edges over many further k-points): 21 s on 16 vCPUs (AMD EPYC).", "Together these used 10 vCPU-minutes."]}}